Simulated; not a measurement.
{"formula": "Cu3PSe4", "space_group": "I-42m", "property": "point defect", "of": {"defect": "Cl on Se's site"}, "method": {"name": "HSE06 supercell at one k-point, with the atoms held where r²SCAN left them after a search in PBEsol, and corrected for its size", "program": "VASP 6.6.1, with our DFT code for the band gap and the permittivities, our DFT code for the step to the valence-band top, and pydefect 0.10.1 for the correction", "known_error": "Twenty donors' levels were 0.13 eV from measured ones on average, but the eight deeper than 0.1 eV were 0.3 off and the worst 1.2. Any check of this hybrid's levels against measurement, here or in the notes, used r²SCAN's step from the supercell's highest filled level to the valence-band top. None was repeated with the hybrid's own step, which is used here. That step is calculated in our DFT code, and is taken to be the same in VASP."}, "notes": ["Only the nearest neighbours are listed, so longer bonds may be left out.", "The remaining notes are on the crystal's structure and ground state.", "r²SCAN puts Cu's and Ag's filled d levels too high, so such a compound's gap is typically 0.6 to 1.1 eV too narrow, and can close."], "caution": "Some of these results are doubtful; see the notes after them.", "values": {"host_band_gap_eV": 0.95, "stable_charges": [0, -1], "further_charges_may_be_stable": true, "transition_levels": [{"charges": "0/-1", "above_valence_band_eV": null, "below_conduction_band_eV": null}]}, "structure": {"cell": {"a": 5.497, "c": 10.826}, "sites": [["Cu", "2a", 0, 0, 0], ["Cu", "4d", 0, 0.5, 0.25], ["P", "2b", 0, 0, 0.5], ["Se", "8i", 0.239, 0.239, 0.3767]], "relaxed_in": "r²SCAN", "starting_structure": "a calculated one from the Open Quantum Materials Database"}, "ground_state": {"method": "r²SCAN", "program": "our DFT code", "energy_above_hull_meV_per_atom": 0, "magnetic_order": "none"}, "notes_on_the_results": {"notes": ["Charges from +1 to −1 were calculated, in a supercell of 48 atoms whose images lie 10.2 Å apart. There, at one mean-value k-point, away from Γ, VASP relaxed ten defect structures with PBEsol, and then, with r²SCAN, the best at each charge that the defect held. A relaxation stops, often at its first step in the second functional, once it is predicted to gain under 4 meV more in the first or 8 meV in the second, and that gain is counted. One that runs out of steps may have up to 50 meV left. The size correction (after Kumagai and Oba) uses a static permittivity of 14.1 to 14.2 by axis, from our DFT code's perturbation theory with r²SCAN. That functional gives this crystal a direct gap of only 0.28 eV, so the permittivity is a rough one, from a coarse k-mesh that avoids the points of high symmetry.", "VASP then ran HSE06 on two of the defect's structures and on the perfect cell, with the atoms held. Those are the states that were stable in r²SCAN or might become so, and the hybrid hasn't tested any other charge. The valence-band top is the perfect cell's highest level, moved by HSE06's own step from its k-point to the true top, and the gap of 1.0 eV is HSE06's by our DFT code. The step from the perfect cell's highest filled level to the valence-band top is 0.19 eV, by two HSE06 runs in our DFT code on r²SCAN's structures: the perfect supercell at its one k-point, and the crystal's own cell on a k-mesh. Having only one k-point shifts that level, usually downwards through the exact exchange, and counting the step from it cancels that error.", "A carrier is widely spread in the hybrid. In so small a cell its exchange with itself and the size correction then make its level too deep, so that isn't settled. In our tests such acceptors came out 0.15 to 0.35 eV deeper than measured.", "As the Fermi level rises through the gap, the defect's charge goes from 0 to −1. (0/−1) isn't settled, and came out 0.25 eV above the valence-band top and 0.70 eV below the conduction-band bottom. No positive state was found to be stable in the gap.", "Counting from the valence-band top, the study from r²SCAN's energies, in the same gap, has (0/−1) shallow, about 0.032 eV from the valence-band top by a hydrogen-like model. Not all of that study's levels are settled.", "At a charge of 0, with one unpaired electron, it has 3 Cu at 2.31 to 2.35 Å, where Se had 1 P at 2.29 Å and 3 Cu at 2.38 to 2.43 Å (of which 1 P is now 3.01 Å away), and lies 0.8 Å off the site. At a charge of −1, it has 3 Cu at 2.31 to 2.35 Å, where Se had 1 P at 2.29 Å and 3 Cu at 2.38 to 2.43 Å (of which 1 P is now 3.09 Å away), and lies 0.8 Å off the site.", "At a charge of 0, HSE06 leaves a force of 0.9 eV/Å, net of any in the perfect cell, on an atom, so that state might gain up to some tenths of an eV by relaxing. At a charge of 0 a carrier has a wide orbital, which in so small a cell gains up to 0.13 eV too much by exchange with itself, so it may be bound that much less.", "The study in r²SCAN has this doubt. By a count of its electrons it could be a donor, but no run at a positive charge gave a state that is counted. r²SCAN's valence band lies above HSE06's, and may cover a donor level. So any level near that band may be wrong, and a positive charge may be stable.", "Another form of this crystal is 4 meV per atom lower, so this one may be unstable to a distortion that this supercell can't hold."]}, "run_times": {"this_property": ["Our DFT code, r²SCAN single point (8 atoms, 75 k-points): 7 s on 4 vCPUs (AMD EPYC).", "Our DFT code, HSE06 single point with band energies (8 atoms, 5×5×5 k-mesh, bands at 3 k-points): 78 s on 16 vCPUs (AMD EPYC).", "Our DFT code, HSE06 single point (8 atoms, 5×5×5 k-mesh): 36 s on 16 vCPUs (AMD EPYC).", "Our DFT code, r²SCAN single point with band energies (8 atoms, 147 k-points, bands at 4 k-points): 11 s on 4 vCPUs (AMD EPYC).", "Our DFT code, r²SCAN DFPT permittivity and Born charges with their ground state (8 atoms, 75 k-points): 13 min on 4 vCPUs (AMD EPYC).", "Our DFT code, r²SCAN DFPT Γ-point phonons with their ground state (8 atoms, 75 k-points): 15 min on 16 vCPUs (AMD EPYC).", "pydefect, finite-size charge corrections, 10 runs: 2 s each on 4 vCPUs, summing to 20 s.", "Our DFT code, HSE06 single point of the perfect supercell for the step to the valence-band top (48 atoms, 1 k-point): 25 s on 16 vCPUs (Intel Xeon).", "Our DFT code, HSE06 single point with band edges for the step to the valence-band top (8 atoms, 125 k-points): 32 s on 16 vCPUs (Intel Xeon).", "Its runs, timed or not, include those on the perfect crystal, and the semilocal search for the defect's structures."]}}